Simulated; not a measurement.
{"formula": "Cu2ZnSiTe3S", "space_group": "Cm", "property": "point defect", "of": {"defect": "Mg on Cu's site"}, "method": {"name": "HSE06 supercell at one k-point, with the atoms held where r²SCAN left them after a search in PBEsol, and corrected for its size", "program": "VASP 6.6.1, with our DFT code for the band gap and the permittivities, and pydefect 0.10.1 for the correction", "known_error": "Twenty donors' levels were 0.13 eV from measured ones on average, but the eight deeper than 0.1 eV were 0.3 off and the worst 1.2."}, "notes": ["Charges from +1 to −1 were calculated, in a supercell of 48 atoms whose images lie 10.8 Å apart. There, at one mean-value k-point, away from Γ, VASP relaxed eleven defect structures with PBEsol, and then, with r²SCAN, the best at each charge that the defect held. A relaxation stops, often at its first step in the second functional, once it is predicted to gain under 4 meV more in the first or 8 meV in the second, and that gain is counted. One that runs out of steps may have up to 50 meV left. The size correction (after Kumagai and Oba) uses a static permittivity of 11.8 to 12.3 by axis.", "Only the nearest neighbours are listed, so longer bonds may be left out.", "A shallow level's depth isn't the hybrid's own, since the model takes its mass and permittivity from the study in r²SCAN.", "The remaining notes are on the crystal's structure and ground state.", "r²SCAN puts Cu's and Ag's filled d levels too high, so such a compound's gap is typically 0.6 to 1.1 eV too narrow, and can close."], "values": {"host_band_gap_eV": 1.11, "stable_charges": [1, 0], "transition_levels": [{"charges": "+1/0", "above_valence_band_eV": 1.08, "below_conduction_band_eV": 0.02, "kind": "shallow donor"}]}, "structure": {"cell": {"a": 8.15, "b": 8.236, "c": 7.008, "beta": 124.71}, "sites": [["Cu", "4b", 0, 0.2234, 0], ["Zn", "2a", 0.4683, 0, 0.4627], ["Si", "2a", 0.0046, 0, 0.4626], ["Te", "2a", 0.6222, 0, 0.2084], ["Te", "4b", 0.12, 0.2422, 0.7334], ["S", "2a", 0.1074, 0, 0.2331]], "relaxed_in": "r²SCAN", "starting_structure": "a calculated one from the Open Quantum Materials Database"}, "ground_state": {"method": "r²SCAN", "program": "our DFT code", "energy_above_hull_meV_per_atom": 48, "magnetic_order": "none"}, "notes_on_the_results": {"notes": ["VASP then ran HSE06 on two of the defect's structures and on the perfect cell, with the atoms held. Those are the states that were stable in r²SCAN or might become so, and the hybrid hasn't tested any other charge. The valence-band top is the perfect cell's highest level, moved by r²SCAN's step from its k-point to the true top, and the gap of 1.1 eV is HSE06's by our DFT code. These values leave out spin–orbit coupling, which narrows the ground state's gap by 0.06 eV.", "As the Fermi level rises through the gap, the defect's charge goes from +1 to 0. (+1/0) is shallow: no deeper state of its electron was found, and a hydrogen-like model with a calculated band mass of 0.26 free-electron masses binds it by roughly 0.024 eV. No negative state was found to be stable in the gap.", "Counting from the valence-band top, the study from r²SCAN's energies, in the same gap, has (+1/0) shallow, about 0.024 eV from the conduction-band bottom by a hydrogen-like model.", "At a charge of +1, it has 1 S at 2.42 Å and 3 Te at 2.69 to 2.74 Å, where Cu had 1 S at 2.28 Å and 3 Te at 2.57 Å."]}, "run_times": {"this_property": ["Our DFT code, r²SCAN single point (8 atoms, 60 k-points): 8 s on 4 vCPUs (Intel Xeon 6975P-C).", "Our DFT code, HSE06 single point with band energies (8 atoms, 75 k-points, bands at 3 k-points): 1.8 min on 16 vCPUs (AMD EPYC).", "Our DFT code, r²SCAN single point with band energies (8 atoms, 100 k-points, bands at 4 k-points): 17 s on 4 vCPUs (Intel Xeon Platinum 8488C).", "Our DFT code, r²SCAN DFPT Γ-point phonons, permittivity and Born charges with their ground state (8 atoms, 200 k-points, further k-points of its own for the field's response): 2.2 min on 16 vCPUs (AMD EPYC).", "pydefect, finite-size charge corrections, 15 runs: 1 to 3 s each on 4 vCPUs, summing to 32 s.", "Its runs, timed or not, include those on the perfect crystal, and the semilocal search for the defect's structures."]}}